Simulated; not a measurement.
{"formula": "Cu2Au7Al2", "space_group": "C2/m", "property": "Mössbauer parameters", "of": {"nucleus": "197Au"}, "method": {"name": "r²SCAN", "program": "dft", "known_error": "Those of linear gold(I) were 11 to 38% too small, and those of square-planar gold(III) up to 1.9 mm/s off, most of all where the measured one is near zero."}, "notes": ["Spin–orbit coupling is left out, which can move the gradients at and beside Au. In our tests it moved some heavy elements' by next to nothing, and Bi's in Bi₂Se₃ by over half.", "Where the asymmetry is near 1, the signs and Vzz's axis say little."], "caution": "Some of these results are doubtful; see the notes after them.", "structure": {"cell": {"a": 5.512, "b": 8.051, "c": 8.755, "beta": 107.34}, "sites": [["Cu", "4g", 0, 0.245, 0], ["Au", "2c", 0, 0, 0.5], ["Au", "4i", 0.3198, 0, 0.1246], ["Au", "8j", 0.1642, 0.2508, 0.3224], ["Al", "4i", 0.1529, 0, 0.8181]], "relaxed_in": "r²SCAN", "starting_structure": "a calculated one from the Alexandria database"}, "values": {"sites": {"Au1": {"isomer_shift_mm_per_s": null, "quadrupole_splitting_mm_per_s": 1.94, "Vzz_1e21_V_per_m2": 16.5, "asymmetry": 0.81, "Vzz_axis": "along a"}, "Au2": {"isomer_shift_mm_per_s": null, "quadrupole_splitting_mm_per_s": -1.36, "Vzz_1e21_V_per_m2": -12.4, "asymmetry": 0.47, "Vzz_axis": "along b"}, "Au3": {"isomer_shift_mm_per_s": null, "quadrupole_splitting_mm_per_s": -1.4, "Vzz_1e21_V_per_m2": -11.5, "asymmetry": 0.96, "Vzz_axis": "at 87° to its shortest bond (to Cu)"}}}, "ground_state": {"method": "r²SCAN", "program": "dft", "energy_above_hull_meV_per_atom": 39, "magnetic_order": "none"}, "notes_on_the_results": {"notes": ["The parameters are for atoms at rest. Velocities are for the γ ray of 77.3 keV. The splitting has the sign of eQVzz, for the ground level's tabulated quadrupole moment Q of +547 mb (Stone, IAEA, INDC(NDS)-0833, 2021). A site's number counts its element's sites in the structure's order.", "At Au1 the isomer shift comes out as +1.53 mm/s.", "At Au2 the isomer shift comes out as +2.30 mm/s.", "At Au2, a coarser mesh of k-points changes the quadrupole splitting by 0.10 mm/s.", "At Au3 the isomer shift comes out as +1.33 mm/s.", "At Au3, a coarser mesh of k-points changes the quadrupole splitting by 0.06 mm/s.", "By Löwdin's projections in the DFT code, Au1's d orbitals hold 9.72 electrons, and dxy + dx²−y² − (dxz + dyz)/2 − dz² is −0.08, with z along the axis of Vzz; Au2's d orbitals hold 9.69 electrons, and dxy + dx²−y² − (dxz + dyz)/2 − dz² is −0.04, with z along the axis of Vzz; Au3's d orbitals hold 9.71 electrons, and dxy + dx²−y² − (dxz + dyz)/2 − dz² is +0.04, with z along the axis of Vzz. These counts move charge from anions to cations, so they compare only between sites with like neighbours, and to about 0.03 electron. A positive imbalance makes Vzz more positive, but uneven p orbitals, which aren't counted, often outweigh it.", "The isomer shift is against a source in Pt, from the density at the nucleus by a straight line that is fitted to the measured shifts of 12 sites. It misses those by nearly a fifth of their range, so the shift isn't given as a value."]}, "run_times": {"this_property": ["r²SCAN single point with electric field gradients (11 atoms, 1,152 k-points): 48 s on 16 vCPUs (Intel Xeon).", "r²SCAN single point with electric field gradients on a coarser k-mesh as a check (11 atoms, 480 k-points): 65 s on 4 vCPUs (Intel Xeon).", "r²SCAN single point (11 atoms, 480 k-points): 34 s on 16 vCPUs (Intel Xeon).", "Together these used 26 vCPU-minutes."]}}